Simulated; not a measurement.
{"fragment": "CH3NHCH2", "formula": "C2H6N", "face": "Rh(111)", "about": "Part of a network of reactions for the thermal atomic layer deposition of Rh on itself. The slab was cut from the crystal at rev-vdW-DF2's lattice (a = 3.811 Å), and is 6.6 Å thick, with its lowest 50% of atoms held. In rev-vdW-DF2's tests of this slab with Cl, CO and an adatom, a finer k-mesh than the energies' moved an energy of adsorption by up to 0.01 eV (0.6%), a wider cell (where the site was the same) by 0.04 eV (2.1%), and more held layers by 0.06 eV (3.0%), where the percentages are of those energies' mean size. The clean slab has no moment in rev-vdW-DF2, but r²SCAN+rVV10 has a magnetic state that is 3 meV an atom lower, which isn't used.", "method": "Plane-wave PAW DFT. rev-vdW-DF2 made the structures and vibrations, from starts that learned potentials proposed, and r²SCAN+rVV10, optB88-vdW and RPBE are single points on those structures. optB88-vdW is close kin to rev-vdW-DF2, so their agreement shows little, and RPBE has no dispersion, so it binds large fragments too weakly. A star marks what is adsorbed. Each fragment is alone in its cell on a clean face, where a film that grows is crowded and rough. Energies are electronic, with no zero-point energy unless they say so. The slab is Rh64, with its lowest 32 atoms held, in a cell of 1.01 nm² by 25 Å, with a dipole correction. Its k-mesh is 2×2 shifted for structures and 3×3 shifted for energies, which are extrapolated from a Gaussian smearing of 0.2 eV. Each energy had a search for lower electronic states. rev-vdW-DF2's also tested for a magnet, and the other methods have spin only where it found one. Free molecules and solids were relaxed in rev-vdW-DF2 too, in cells and meshes of their own, and each method has one cutoff for them and the slab. Atoms count as bonded within 1.22 times the sum of their covalent radii plus 0.1 Å, and hollows of different stacking aren't told apart. Wavenumbers are with the slab held still, so by the reduced mass the stretch of a bond to one of its atoms is too low, by up to about half where that atom is much the lighter.", "search": "The learned potential PET-MAD relaxed 112 starts, which were made by docking it at random sites. It then tried 64 changes to the lowest. Another learned potential relaxed 144 more starts. DFT relaxed 2 of the proposed structures.", "known_errors": ["Against 9 binding energies of H, O and small molecules on Ru, Rh and Ir, derived from measurements, the mean absolute error was 0.33 eV (29% of the mean size) in rev-vdW-DF2, 0.49 (43%) in r²SCAN+rVV10, 0.33 (29%) in optB88-vdW and 0.29 (25%) in RPBE. In rev-vdW-DF2, all of them were too strong. RPBE's error is mostly that of NH₃ and two alkanes, which it binds too weakly or not at all. In rev-vdW-DF2, 7 differences between them of over 0.2 eV (0.61 on average) were 25% off, and 100% had the right sign. So rev-vdW-DF2 missed our pass mark (0.2 eV and 25%, with differences under 50% off and 85% right in sign). Trends between faces are barely tested. No measured case had a halogen, a precursor or a large ligand, or was on Mo or a compound.", "A random 75 early fragments were searched again, about three times as hard and from another seed. In rev-vdW-DF2 that found a state over 0.1 eV lower (3% of a mean formation energy) in 6 of them, by at most 0.8 eV. The larger ones among them had had about 50 to 65 starts on PET-MAD, where later ones have 112."], "formation_energy_eV": {"reaction": "2 CH4(g) + NH3(g) → CH3NHCH2* + 2.5 H2(g)", "rev-vdW-DF2": 0.85, "r²SCAN+rVV10": 0.91, "optB88-vdW": 0.83, "RPBE": 2.16, "range": "1.33 eV, 112% of their mean size (0.08 eV without RPBE)", "signs": "agree"}, "in_rev-vdW-DF2": {"bonded": "C to 1 Rh; N to 1 Rh", "bonds_to_the_slab_Å": {"C1–Rh(s)": [2.08], "N4–Rh(s)": [2.12]}, "own_bonds_Å": {"C1–H2": 1.1, "C1–H3": 1.1, "C1–N4": 1.48, "N4–H5": 1.03, "N4–C6": 1.48, "C6–H7": 1.1, "C6–H8": 1.1, "C6–H9": 1.1}, "bader_charge_e": 0.05, "bader_charges_e": {"C1": 0.17, "H2": 0.03, "H3": 0.03, "N4": -0.94, "H5": 0.38, "C6": 0.3, "H7": 0.01, "H8": 0.04, "H9": 0.04}, "work_function_eV": {"clean": 5.43, "with_it": 4.41}, "d_band_centre_of_the_bonded_atoms_when_clean_eV": -1.77, "largest_move_of_a_slab_atom_Å": 0.13, "wavenumbers_cm-1": "70 96 141 224 251 360 397 541 624 833 938 1015 1049 1067 1134 1223 1377 1385 1404 1432 1435 2920 2938 2999 3014 3034 3323", "structure_Å": "C1 0.00 0.00 2.11; H2 0.69 0.73 2.54; H3 -0.97 0.01 2.62; N4 0.61 -1.34 2.15; H5 -0.10 -2.04 2.38; C6 1.76 -1.49 3.07; H7 1.45 -1.25 4.10; H8 2.56 -0.80 2.75; H9 2.14 -2.51 3.01; Rh(s) -0.37 0.54 0.13; Rh(s) 0.96 -1.78 0.10"}, "run_times": ["a search for a fragment's poses with the learned potential PET-MAD (73 atoms): 625 s on 16 vCPUs (Intel Xeon).", "relaxations with a learned potential, and not DFT (73 atoms): 23 s on one shared H100.", "rev-vdW-DF2 relaxation of a slab, 3 runs (64 to 73 atoms): 27 to 319 s each on 16 vCPUs (AMD EPYC, Intel Xeon).", "rev-vdW-DF2 single point on a slab, with a search for lower electronic states, 3 runs (64 to 73 atoms): 18 to 333 s each on 16 vCPUs (AMD EPYC).", "r²SCAN+rVV10 single point on a slab, with a search for lower electronic states, 2 runs (64 to 73 atoms): 101 to 732 s each on 16 vCPUs (AMD EPYC, Intel Xeon).", "optB88-vdW single point on a slab, with a search for lower electronic states, 2 runs (64 to 73 atoms): 40 to 336 s each on 16 vCPUs (AMD EPYC, Intel Xeon).", "RPBE single point on a slab, with a search for lower electronic states, 2 runs (64 to 73 atoms): 29 to 38 s each on 16 vCPUs (AMD EPYC).", "rev-vdW-DF2 force constants of an adsorbate by finite differences in the DFT code, 2 runs (73 atoms): 421 to 828 s each on 16 vCPUs (AMD EPYC)."]}